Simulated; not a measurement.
{"formula": "C18H20CuN6O10", "space_group": "P-1", "property": "electric field gradients and quadrupole couplings", "method": {"name": "r²SCAN+rVV10", "program": "dft", "known_error": "In our tests on 74 crystals, none a known magnet or with a U, 83 quadrupole couplings lay typically 10% from the measured ones, but small ones can be far off, and in four salts with nearly degenerate d orbitals Fe's Mössbauer splittings were mostly 1.6 to 3 times too large."}, "notes": ["The gradients are for atoms at rest. Vzz is the tensor's principal value of largest size. A coupling is the size of eQVzz/h, for the isotope's tabulated quadrupole moment Q (Stone, IAEA, INDC(NDS)-0833, 2021). A site's number counts its element's sites in the structure's order.", "The gradients are those of the magnetic state, whose order, uneven filling of the orbitals or slight distortion can give a site a gradient or an asymmetry that the structure's symmetry forbids. Where it makes a site's atoms differ, the largest is given. An NQR line leaves out the hyperfine field of that order, which would split it.", "Our tests had no ²H, and no ¹⁴N in a molecule. Where water or a CH₃, NH₃ or NH₄ group turns, a measured coupling is an average, and can be far smaller.", "The remaining notes are on the crystal's structure and ground state.", "r²SCAN binds monovalent Cu in oxides too weakly against divalent Cu and the metal, by about 0.1 eV for each Cu atom in our test against measurement. So it makes Cu₂O unstable against CuO and Cu, though the real one is stable.", "Without a U, the gap in r²SCAN+rVV10 of a compound with moments on an open d shell can be several times too narrow.", "r²SCAN+rVV10 can choose the wrong magnetic order, or give one to a crystal that really has none."], "caution": "Some of these results are doubtful; see the notes after them.", "structure": {"cell": {"a": 6.081, "b": 7.591, "c": 12.299, "alpha": 76.86, "beta": 88.1, "gamma": 70.33}, "sites": [["Cu", "1a", 0, 0, 0], ["C", "2i", 0.1168, 0.4762, 0.3758], ["C", "2i", 0.1523, 0.6884, 0.6436], ["C", "2i", 0.17, 0.1679, 0.5008], ["C", "2i", 0.2653, 0.2153, 0.9055], ["C", "2i", 0.3263, 0.8736, 0.2456], ["C", "2i", 0.37, 0.7146, 0.9033], ["C", "2i", 0.3749, 0.0235, 0.8763], ["C", "2i", 0.4367, 0.0206, 0.1918], ["C", "2i", 0.4361, 0.3277, 0.1625], ["O", "2i", 0.0926, 0.2271, 0.969], ["O", "2i", 0.1514, 0.8664, 0.2033], ["O", "2i", 0.2921, 0.4925, 0.4171], ["O", "2i", 0.3498, 0.3425, 0.8691], ["O", "2i", 0.4279, 0.7683, 0.3414], ["N", "2i", 0.044, 0.3285, 0.4115], ["N", "2i", 0.2805, 0.8897, 0.922], ["N", "2i", 0.3411, 0.1965, 0.2107], ["H", "2i", 0.0105, 0.5869, 0.3059], ["H", "2i", 0.091, 0.8134, 0.6809], ["H", "2i", 0.0468, 0.1366, 0.5625], ["H", "2i", 0.2296, 0.5603, 0.7096], ["H", "2i", 0.2839, 0.7045, 0.5832], ["H", "2i", 0.2531, 0.041, 0.4668], ["H", "2i", 0.2866, 0.6102, 0.9383], ["H", "2i", 0.3021, 0.2033, 0.54], ["H", "2i", 0.3592, 0.6564, 0.3718], ["H", "2i", 0.359, 0.4718, 0.1761]], "relaxed_in": "r²SCAN+rVV10", "starting_structure": "a measured one from the Crystallography Open Database"}, "values": {"sites": {"Cu": {"Vzz_1e21_V_per_m2": -8.37, "asymmetry": 0.39, "Vzz_axis": "at 89° to its shortest bond (to O)", "isotope": "63Cu", "quadrupole_coupling_size_MHz": 44.5, "highest_NQR_line_MHz": 22.8}, "C1": {"Vzz_1e21_V_per_m2": 3.4, "asymmetry": 0.56}, "C2": {"Vzz_1e21_V_per_m2": 3.42, "asymmetry": 0.19}, "C3": {"Vzz_1e21_V_per_m2": 3.23, "asymmetry": 0.33}, "C4": {"Vzz_1e21_V_per_m2": 3.19, "asymmetry": 0.35}, "C5": {"Vzz_1e21_V_per_m2": 3.66, "asymmetry": 0.56}, "C6": {"Vzz_1e21_V_per_m2": 3.42, "asymmetry": 0.89}, "C7": {"Vzz_1e21_V_per_m2": 2.33, "asymmetry": 0.92}, "C8": {"Vzz_1e21_V_per_m2": 2.68, "asymmetry": 0.42}, "C9": {"Vzz_1e21_V_per_m2": 3.44, "asymmetry": 0.6}, "O1": {"Vzz_1e21_V_per_m2": 10.1, "asymmetry": 0.73, "isotope": "17O", "quadrupole_coupling_size_MHz": 6.25, "highest_NQR_line_MHz": 1.73}, "O2": {"Vzz_1e21_V_per_m2": -13.3, "asymmetry": 0.18, "isotope": "17O", "quadrupole_coupling_size_MHz": 8.25, "highest_NQR_line_MHz": 2.46}, "O3": {"Vzz_1e21_V_per_m2": -11.5, "asymmetry": 0.8, "isotope": "17O", "quadrupole_coupling_size_MHz": 7.11, "highest_NQR_line_MHz": 1.94}, "O4": {"Vzz_1e21_V_per_m2": -13.8, "asymmetry": 0.21, "isotope": "17O", "quadrupole_coupling_size_MHz": 8.52, "highest_NQR_line_MHz": 2.53}, "O5": {"Vzz_1e21_V_per_m2": 11.6, "asymmetry": 0.21, "isotope": "17O", "quadrupole_coupling_size_MHz": 7.17, "highest_NQR_line_MHz": 2.13}, "N1": {"Vzz_1e21_V_per_m2": -7.17, "asymmetry": 0.09, "isotope": "14N", "quadrupole_coupling_size_MHz": 3.54, "highest_NQR_line_MHz": 2.73}, "N2": {"Vzz_1e21_V_per_m2": -6.66, "asymmetry": 0.43, "isotope": "14N", "quadrupole_coupling_size_MHz": 3.29, "highest_NQR_line_MHz": 2.83}, "N3": {"Vzz_1e21_V_per_m2": -10.9, "asymmetry": 0.42, "isotope": "14N", "quadrupole_coupling_size_MHz": 5.37, "highest_NQR_line_MHz": 4.58}, "H1": {"Vzz_1e21_V_per_m2": 2.56, "asymmetry": 0.06, "isotope": "2H", "quadrupole_coupling_size_MHz": 0.177, "highest_NQR_line_MHz": 0.135}, "H2": {"Vzz_1e21_V_per_m2": 2.71, "asymmetry": 0.08, "isotope": "2H", "quadrupole_coupling_size_MHz": 0.187, "highest_NQR_line_MHz": 0.144}, "H3": {"Vzz_1e21_V_per_m2": 2.74, "asymmetry": 0.07, "isotope": "2H", "quadrupole_coupling_size_MHz": 0.189, "highest_NQR_line_MHz": 0.145}, "H4": {"Vzz_1e21_V_per_m2": 2.64, "asymmetry": 0.1, "isotope": "2H", "quadrupole_coupling_size_MHz": 0.183, "highest_NQR_line_MHz": 0.142}, "H5": {"Vzz_1e21_V_per_m2": 2.7, "asymmetry": 0.08, "isotope": "2H", "quadrupole_coupling_size_MHz": 0.187, "highest_NQR_line_MHz": 0.144}, "H6": {"Vzz_1e21_V_per_m2": 2.7, "asymmetry": 0.07, "isotope": "2H", "quadrupole_coupling_size_MHz": 0.186, "highest_NQR_line_MHz": 0.143}, "H7": {"Vzz_1e21_V_per_m2": 2.71, "asymmetry": 0.04, "isotope": "2H", "quadrupole_coupling_size_MHz": 0.187, "highest_NQR_line_MHz": 0.142}, "H8": {"Vzz_1e21_V_per_m2": 2.68, "asymmetry": 0.06, "isotope": "2H", "quadrupole_coupling_size_MHz": 0.185, "highest_NQR_line_MHz": 0.142}, "H9": {"Vzz_1e21_V_per_m2": 1.33, "asymmetry": 0.2, "isotope": "2H", "quadrupole_coupling_size_MHz": 0.092, "highest_NQR_line_MHz": 0.074}, "H10": {"Vzz_1e21_V_per_m2": 2.75, "asymmetry": 0.06, "isotope": "2H", "quadrupole_coupling_size_MHz": 0.19, "highest_NQR_line_MHz": 0.145}}}, "ground_state": {"method": "r²SCAN+rVV10", "program": "dft", "energy_above_hull_meV_per_atom": 226, "magnetic_order": "ferromagnetic", "kind_of_order_is_decided_in_this_method": false}, "notes_on_the_results": {"notes": ["By Löwdin's projections, Cu's d orbitals hold 9.29 electrons, and dxy + dx²−y² − (dxz + dyz)/2 − dz² is −0.56, with z along the axis of Vzz. These counts move charge from anions to cations, so they compare only between sites with like neighbours, and to about 0.03 electron. A positive imbalance makes Vzz more positive, but uneven p orbitals, which aren't counted, often outweigh it.", "Where the asymmetry is near 1, Vzz's sign and axis say little.", "The remaining notes are on the crystal's structure and ground state.", "Its volume ends 7% smaller than in the measured structure from which it began. The calculation leaves out thermal and zero-point expansion.", "The magnetic order is undecided, since the lowest states are too close to rank with confidence.", "The gap depends on the order: in r²SCAN+rVV10 and on the same k-points, another state, with opposed spins and no net moment, has a gap that is 0.05 eV wider."]}, "run_times": {"this_property": ["r²SCAN+rVV10 single point with electric field gradients (55 atoms, 90 k-points, spin-polarised): 2.0 min on 16 vCPUs (Intel Xeon).", "r²SCAN+rVV10 single point (55 atoms, 90 k-points, spin-polarised): 57 s on 16 vCPUs (AMD EPYC).", "Together these used 47 vCPU-minutes."]}}